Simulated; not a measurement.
{"material": "amorphous SiZrO₄ on monolayer MoTe₂", "family": "amorphous insulators on monolayer channels", "design": {"channel": "MoTe2", "host": "Zr", "guest": "Si", "share": 0.5, "nitrogen": 0}, "what": "one periodic stack of amorphous SiZrO₄ and monolayer MoTe₂, with two interfaces", "formula": "Mo12Zr24H8O100Si24Te24", "method": "A stack is periodic, with one perfect trigonal prismatic sheet of 12 formula units between the two faces of a film of the insulator. The film was melted and quenched alone by the learned potential PET-MAD, with every mass set to 25 u, and four hydrogens on each face, which extra anions balance (two H₂O in an oxide). Restraints kept it within 21 Å, the anions apart, and each hydrogen on an anion near its face. That potential, with D3's dispersion, laid the sheet on the film and set the stack's height. Then r²SCAN+rVV10 relaxed its atoms for up to about eight steps at Γ, and r²SCAN at one other k-point lined up the sheet and the film's middle by the potentials at their atoms. The insulator's edges are medians over 6 cells of the glass alone, which PET-MAD quenched and r²SCAN relaxed. They are from PBE0 with 1/ε∞ of exact exchange, in one snapshot of PET-MAD's zero-point and 300 K vibrations. The sheet is cut from the 2H crystal, as r²SCAN+rVV10 relaxes that. Its edges are the free sheet's in HSE06, each moved as spin–orbit coupling moves r²SCAN's. The code is our DFT code, but for the crystal, the spin–orbit shifts and the glass's ε∞, which are VASP's.", "check_against_measurements": {"summary": "This method failed its check, against 20 barriers for holes by photoemission on MoS₂ and WS₂ of one or more layers. A change of insulator was 1.31 eV off (root mean square), where 0.5 was allowed and predicting no change gives 1.28. The values were 1.0 eV off, and the worst, one each of TiO₂ and ZnO, 2.5 eV. Three changes of channel on silica were 0.95 eV off, against 0.57. Six conduction edges by internal photoemission were from 0.4 eV too low to 1.4 eV too high. These figures are from before hydrogen was tethered to the anions in the melt. The channel's gap, which the barrier for electrons subtracts, is unchecked, as are the density, the permittivity and the bonds.", "properties": {}}, "caveats": ["The barriers rest on the dipoles of the film's faces, which the potential and the assumed amount of hydrogen set, and the standard errors leave that out. The potential feels no long-range field, and nothing keeps a film unpolarised. So a stack's barriers are for the film's middle, between faces whose own can differ by 2 eV. An insulator that is grown on a sheet may meet it quite differently, and its screening of the sheet's gap isn't included.", "A stack has a gap if r²SCAN gives it over 0.3 eV at its one k-point. The others are averaged in, and the mean is unsound if they are the majority.", "By our own rule, a cell is partly crystallised if its cations' strongest Bragg peak is over half a perfect crystal's. Glassy ones have 0.15 to 0.4 of it, and some lie between.", "The hybrid's gaps of these glasses can miss those of real films by about 2 eV either way. Silica's is 9.9 eV against a measured 8.9 (Afanas'ev and Stesmans, 2000).", "The quick quench leaves defects in some films, such as molecules of water, or silicon with under four anions."], "against_photoemission": "This very pair wasn't compared. In the check's SiO₂ on multilayer MoTe₂, the insulator's conduction edge over the channel's valence edge is 0.28 eV below one group's measured value. This design may miss by another amount.", "this_stack": {"electron_barrier_ev": 2.09, "hole_barrier_ev": 3.846, "r2scan_gap_at_one_k_point_ev": 1.522}, "mean_of_all_stacks": {"electron_barrier_ev": 1.732, "hole_barrier_ev": 4.203, "percent_with_a_gap": 100.0}, "partly_crystallised": false, "strongest_bragg_peak_of_the_cations": 0.225, "closest_pair_across_without_hydrogen": {"atoms": "Te–O", "angstrom": 3.12}, "hydrogens_on_no_anion": 0, "oxygens_with_two_or_more_hydrogens": 0, "silicons_with_under_four_anions": 0, "quench_ps": 14.1, "structure_from_learned_potential": {"lattice_angstrom": [[12.271, 0.0, 0.0], [-6.135, 10.627, 0.0], [0.0, 0.0, 27.336]], "sites_fractional": [["Mo", 0.1705, 0.6498, 0.0722], ["Te", 0.84, 0.3186, 0.005], ["Te", 0.8361, 0.3164, 0.1366], ["Mo", 0.3376, 0.9831, 0.0703], ["Te", 0.0049, 0.6497, 0.0056], ["Te", 0.0033, 0.6502, 0.1372], ["Mo", 0.1717, 0.1505, 0.071], ["Te", 0.8379, 0.8167, 0.0058], ["Te", 0.8387, 0.818, 0.1371], ["Mo", 0.3375, 0.4838, 0.0724], ["Te", 0.0048, 0.1513, 0.0055], ["Te", 0.0047, 0.1492, 0.1371], ["Mo", 0.5043, 0.8173, 0.0721], ["Te", 0.1699, 0.4826, 0.0069], ["Te", 0.1705, 0.4835, 0.1381], ["Mo", 0.5046, 0.318, 0.0705], ["Te", 0.171, 0.9834, 0.005], ["Te", 0.172, 0.9834, 0.1366], ["Mo", 0.6717, 0.6511, 0.0719], ["Te", 0.3372, 0.3184, 0.0054], ["Te", 0.3381, 0.3159, 0.137], ["Mo", 0.8377, 0.9838, 0.0711], ["Te", 0.5046, 0.65, 0.0069], ["Te", 0.505, 0.651, 0.1379], ["Mo", 0.673, 0.1505, 0.0696], ["Te", 0.3366, 0.8139, 0.006], ["Te", 0.3374, 0.8184, 0.1373], ["Mo", 0.8377, 0.4838, 0.0711], ["Te", 0.5046, 0.1511, 0.0046], ["Te", 0.507, 0.1502, 0.1343], ["Mo", 0.0049, 0.817, 0.0713], ["Te", 0.6716, 0.4849, 0.0055], ["Te", 0.6706, 0.4834, 0.1371], ["Mo", 0.0042, 0.3168, 0.072], ["Te", 0.67, 0.9814, 0.005], ["Te", 0.6722, 0.9853, 0.1368], ["O", 0.6376, 0.7401, 0.5832], ["Zr", 0.4892, 0.7806, 0.3166], ["Zr", 0.9785, 0.7044, 0.5188], ["O", 0.9978, 0.8095, 0.2318], ["O", 0.7335, 0.7036, 0.2741], ["O", 0.0975, 0.551, 0.4218], ["O", 0.9907, 0.8376, 0.4547], ["O", 0.2711, 0.0111, 0.8224], ["Zr", 0.2127, 0.8889, 0.6264], ["O", 0.3539, 0.3178, 0.6626], ["O", 0.9855, 0.4296, 0.3448], ["O", 0.2965, 0.7132, 0.8435], ["Zr", 0.2329, 0.3586, 0.7953], ["O", 0.975, 0.6482, 0.3771], ["O", 0.7429, 0.4567, 0.7716], ["O", 0.0588, 0.8527, 0.6896], ["Zr", 0.9026, 0.159, 0.452], ["Si", 0.5029, 0.2136, 0.2779], ["Zr", 0.5099, 0.6731, 0.7584], ["O", 0.5108, 0.0141, 0.8002], ["O", 0.2987, 0.4994, 0.6257], ["Zr", 0.6386, 0.8725, 0.4222], ["O", 0.9047, 0.9998, 0.473], ["O", 0.8834, 0.5584, 0.4741], ["O", 0.6252, 0.8385, 0.7895], ["O", 0.9127, 0.3147, 0.2626], ["Si", 0.3105, 0.4985, 0.3242], ["O", 0.8965, 0.4487, 0.8367], ["O", 0.7748, 0.946, 0.3723], ["O", 0.3973, 0.2484, 0.4417], ["O", 0.9566, 0.5363, 0.6694], ["O", 0.6714, 0.3452, 0.5737], ["O", 0.3158, 0.6692, 0.4671], ["Zr", 0.3542, 0.8951, 0.8315], ["O", 0.4346, 0.8985, 0.4986], ["O", 0.5028, 0.3434, 0.2809], ["Si", 0.7123, 0.4902, 0.568], ["O", 0.1136, 0.2597, 0.5907], ["O", 0.2998, 0.0218, 0.6845], ["Si", 0.7146, 0.9337, 0.7469], ["Zr", 0.1214, 0.6393, 0.34], ["O", 0.8298, 0.2884, 0.4401], ["O", 0.0515, 0.7527, 0.5931], ["O", 0.3212, 0.5705, 0.9088], ["Zr", 0.6862, 0.7191, 0.6479], ["Si", 0.3267, 0.5503, 0.5695], ["O", 0.5506, 0.7792, 0.4908], ["Si", 0.8174, 0.3837, 0.7874], ["O", 0.6553, 0.914, 0.29], ["Si", 0.4158, 0.7613, 0.5076], ["O", 0.3405, 0.4382, 0.7348], ["Si", 0.0079, 0.0737, 0.7439], ["O", 0.3838, 0.7229, 0.7347], ["Si", 0.2904, 0.5806, 0.8511], ["Zr", 0.6282, 0.6697, 0.5167], ["O", 0.9941, 0.2595, 0.5089], ["O", 0.1897, 0.3736, 0.3036], ["O", 0.5057, 0.5364, 0.4536], ["O", 0.2368, 0.781, 0.4028], ["O", 0.1393, 0.7258, 0.4919], ["O", 0.0627, 0.3865, 0.678], ["Zr", 0.8402, 0.4154, 0.3002], ["O", 0.1366, 0.5862, 0.7339], ["O", 0.4845, 0.0943, 0.4159], ["O", 0.3244, 0.9381, 0.5712], ["O", 0.3565, 0.4658, 0.3754], ["Si", 0.8744, 0.8569, 0.474], ["O", 0.7038, 0.0548, 0.4421], ["O", 0.2771, 0.6116, 0.3312], ["Si", 0.6198, 0.1147, 0.764], ["O", 0.7161, 0.235, 0.7976], ["O", 0.7492, 0.3628, 0.3681], ["Zr", 0.5975, 0.5334, 0.2938], ["O", 0.5099, 0.899, 0.3758], ["O", 0.9087, 0.0983, 0.2969], ["O", 0.2564, 0.0186, 0.392], ["O", 0.4773, 0.2361, 0.8412], ["O", 0.5182, 0.5894, 0.6823], ["O", 0.3326, 0.1648, 0.7554], ["Zr", 0.8985, 0.7155, 0.2897], ["O", 0.7037, 0.5629, 0.6172], ["O", 0.8442, 0.773, 0.5248], ["O", 0.6557, 0.2556, 0.2627], ["Si", 0.1979, 0.6816, 0.4488], ["O", 0.6404, 0.5097, 0.5224], ["O", 0.1749, 0.8275, 0.3254], ["O", 0.5519, 0.407, 0.7131], ["O", 0.7791, 0.6273, 0.7019], ["O", 0.8655, 0.5635, 0.5687], ["O", 0.2463, 0.7744, 0.6697], ["O", 0.5283, 0.7029, 0.3826], ["Si", 0.3618, 0.1055, 0.4339], ["Si", 0.1281, 0.3173, 0.5351], ["O", 0.1643, 0.4468, 0.8368], ["O", 0.0672, 0.9992, 0.7709], ["Zr", 0.9032, 0.6472, 0.6411], ["O", 0.8632, 0.0103, 0.7598], ["O", 0.2736, 0.2461, 0.8331], ["O", 0.1245, 0.9952, 0.6139], ["O", 0.2431, 0.8245, 0.7632], ["Zr", 0.196, 0.9611, 0.7456], ["O", 0.4334, 0.5274, 0.5431], ["O", 0.0167, 0.0555, 0.6841], ["Zr", 0.3689, 0.9426, 0.3521], ["O", 0.9102, 0.3878, 0.7446], ["Si", 0.7722, 0.0176, 0.3227], ["O", 0.7459, 0.1349, 0.3399], ["O", 0.6818, 0.0438, 0.7359], ["O", 0.4785, 0.1195, 0.3228], ["Si", 0.0169, 0.9387, 0.654], ["Zr", 0.9039, 0.4723, 0.419], ["O", 0.3883, 0.9481, 0.9004], ["O", 0.9922, 0.5952, 0.2843], ["O", 0.7572, 0.5165, 0.2879], ["O", 0.3124, 0.0242, 0.4843], ["O", 0.5981, 0.5376, 0.3649], ["O", 0.5631, 0.1696, 0.7247], ["O", 0.618, 0.5911, 0.7725], ["O", 0.3734, 0.6998, 0.5616], ["O", 0.5288, 0.1258, 0.5326], ["O", 0.4369, 0.2761, 0.5489], ["Si", 0.3406, 0.167, 0.8154], ["Zr", 0.4084, 0.3668, 0.4963], ["Si", 0.0171, 0.4743, 0.705], ["Si", 0.6833, 0.5279, 0.742], ["O", 0.7326, 0.775, 0.4503], ["O", 0.2265, 0.2953, 0.5033], ["Zr", 0.4446, 0.2008, 0.6891], ["O", 0.0031, 0.2234, 0.3926], ["O", 0.0935, 0.2258, 0.7529], ["O", 0.9596, 0.8494, 0.3416], ["O", 0.1917, 0.4694, 0.5418], ["Zr", 0.0088, 0.2748, 0.3243], ["O", 0.3898, 0.5651, 0.8154], ["Si", 0.3982, 0.9965, 0.5216], ["Si", 0.2567, 0.7256, 0.723], ["O", 0.4893, 0.1775, 0.6239], ["O", 0.3994, 0.1268, 0.2362], ["Zr", 0.1795, 0.3336, 0.6533], ["Zr", 0.6728, 0.1782, 0.3974], ["O", 0.8786, 0.8249, 0.6372], ["Si", 0.4422, 0.4412, 0.6955], ["Si", 0.4989, 0.5596, 0.3963], ["O", 0.3886, 0.8514, 0.2948], ["Zr", 0.0771, 0.8474, 0.3864], ["O", 0.6787, 0.8339, 0.7014], ["Si", 0.529, 0.229, 0.5695], ["O", 0.4424, 0.5767, 0.291], ["H", 0.8774, 0.2522, 0.2373], ["H", 0.0857, 0.8361, 0.2358], ["H", 0.6642, 0.1817, 0.2668], ["H", 0.3642, 0.1719, 0.2199], ["H", 0.974, 0.447, 0.84], ["H", 0.4144, 0.0313, 0.9123], ["H", 0.3751, 0.6515, 0.9232], ["H", 0.5441, 0.2209, 0.8316]]}, "structure_after_r2scan": {"lattice_angstrom": [[12.271, 0.0, 0.0], [-6.135, 10.627, 0.0], [0.0, 0.0, 27.336]], "sites_fractional": [["Mo", 0.1744, 0.5733, 0.0785], ["Te", 0.8459, 0.2431, 0.0128], ["Te", 0.8431, 0.2407, 0.1413], ["Mo", 0.3453, 0.912, 0.0776], ["Te", 0.0114, 0.576, 0.0116], ["Te", 0.0101, 0.5764, 0.1447], ["Mo", 0.1753, 0.0738, 0.0778], ["Te", 0.8445, 0.7426, 0.0125], ["Te", 0.8425, 0.7414, 0.1424], ["Mo", 0.3444, 0.4127, 0.0783], ["Te", 0.0116, 0.0763, 0.0115], ["Te", 0.0111, 0.0748, 0.1445], ["Mo", 0.5137, 0.7423, 0.0783], ["Te", 0.1772, 0.409, 0.0121], ["Te", 0.1773, 0.4093, 0.1449], ["Mo", 0.5138, 0.2433, 0.0779], ["Te", 0.1773, 0.9092, 0.0116], ["Te", 0.1793, 0.9095, 0.1432], ["Mo", 0.6744, 0.5739, 0.0771], ["Te", 0.3444, 0.2438, 0.013], ["Te", 0.3441, 0.2428, 0.1424], ["Mo", 0.8447, 0.9115, 0.0777], ["Te", 0.5095, 0.576, 0.0113], ["Te", 0.5121, 0.5762, 0.1447], ["Mo", 0.6756, 0.0722, 0.077], ["Te", 0.3445, 0.7427, 0.0141], ["Te", 0.3445, 0.7431, 0.1433], ["Mo", 0.8447, 0.4123, 0.0778], ["Te", 0.512, 0.0775, 0.0118], ["Te", 0.5129, 0.0756, 0.1434], ["Mo", 0.0127, 0.7422, 0.0779], ["Te", 0.6779, 0.4095, 0.0113], ["Te", 0.6779, 0.411, 0.1437], ["Mo", 0.0143, 0.242, 0.0782], ["Te", 0.6775, 0.9074, 0.0113], ["Te", 0.6786, 0.9095, 0.1442], ["O", 0.6348, 0.7551, 0.581], ["Zr", 0.4967, 0.8, 0.3133], ["Zr", 0.977, 0.7198, 0.5155], ["O", 0.0016, 0.836, 0.2379], ["O", 0.7367, 0.7237, 0.282], ["O", 0.1005, 0.5753, 0.4176], ["O", 0.9933, 0.8573, 0.4537], ["O", 0.2589, 0.0246, 0.8208], ["Zr", 0.2089, 0.9045, 0.6247], ["O", 0.3461, 0.3347, 0.6624], ["O", 0.9886, 0.4496, 0.3428], ["O", 0.2882, 0.7262, 0.8401], ["Zr", 0.2239, 0.3737, 0.7929], ["O", 0.9771, 0.6729, 0.3719], ["O", 0.7387, 0.4749, 0.7685], ["O", 0.0523, 0.8688, 0.6869], ["Zr", 0.9018, 0.1792, 0.4486], ["Si", 0.5209, 0.2294, 0.2819], ["Zr", 0.4989, 0.684, 0.7591], ["O", 0.5003, 0.0359, 0.8005], ["O", 0.2953, 0.5151, 0.6239], ["Zr", 0.644, 0.8923, 0.4203], ["O", 0.8993, 0.0157, 0.4705], ["O", 0.8855, 0.5775, 0.4697], ["O", 0.6203, 0.8528, 0.7854], ["O", 0.923, 0.3358, 0.2604], ["Si", 0.3132, 0.5186, 0.3223], ["O", 0.8966, 0.4699, 0.8315], ["O", 0.7791, 0.9632, 0.3703], ["O", 0.4024, 0.2686, 0.4408], ["O", 0.9517, 0.5547, 0.6665], ["O", 0.6666, 0.3605, 0.5732], ["O", 0.3166, 0.6853, 0.4653], ["Zr", 0.3437, 0.9087, 0.8312], ["O", 0.4333, 0.9153, 0.4969], ["O", 0.5126, 0.3546, 0.2835], ["Si", 0.7077, 0.5052, 0.566], ["O", 0.109, 0.2761, 0.5883], ["O", 0.2929, 0.0373, 0.6835], ["Si", 0.7082, 0.952, 0.7434], ["Zr", 0.1267, 0.6606, 0.3368], ["O", 0.8317, 0.3085, 0.4353], ["O", 0.0484, 0.7684, 0.5909], ["O", 0.3018, 0.5797, 0.9081], ["Zr", 0.6816, 0.7377, 0.6463], ["Si", 0.3246, 0.5671, 0.5677], ["O", 0.5521, 0.7981, 0.4891], ["Si", 0.8119, 0.4001, 0.7839], ["O", 0.6624, 0.9343, 0.2879], ["Si", 0.4165, 0.7788, 0.5057], ["O", 0.3411, 0.4597, 0.7351], ["Si", 0.001, 0.0924, 0.7393], ["O", 0.375, 0.736, 0.7342], ["Si", 0.2798, 0.5936, 0.8504], ["Zr", 0.6282, 0.687, 0.5142], ["O", 0.992, 0.2781, 0.5063], ["O", 0.1931, 0.3933, 0.3018], ["O", 0.5048, 0.5559, 0.4526], ["O", 0.2452, 0.8051, 0.4018], ["O", 0.1407, 0.744, 0.4897], ["O", 0.0577, 0.4059, 0.6743], ["Zr", 0.8492, 0.4372, 0.2951], ["O", 0.1273, 0.6008, 0.7326], ["O", 0.4902, 0.111, 0.4185], ["O", 0.3195, 0.9513, 0.5691], ["O", 0.355, 0.4875, 0.3749], ["Si", 0.8747, 0.8745, 0.4718], ["O", 0.7046, 0.0746, 0.4374], ["O", 0.2817, 0.6337, 0.3274], ["Si", 0.6111, 0.1332, 0.7638], ["O", 0.7116, 0.253, 0.7965], ["O", 0.7549, 0.384, 0.363], ["Zr", 0.6012, 0.5477, 0.2937], ["O", 0.5138, 0.9157, 0.3741], ["O", 0.919, 0.1149, 0.2951], ["O", 0.2678, 0.0435, 0.389], ["O", 0.4646, 0.2533, 0.8399], ["O", 0.5131, 0.6086, 0.6808], ["O", 0.324, 0.1798, 0.7543], ["Zr", 0.9032, 0.7362, 0.2941], ["O", 0.6988, 0.5784, 0.615], ["O", 0.8428, 0.7891, 0.5225], ["O", 0.6667, 0.275, 0.2582], ["Si", 0.2014, 0.7023, 0.4464], ["O", 0.6354, 0.5235, 0.5203], ["O", 0.1843, 0.8499, 0.3246], ["O", 0.5473, 0.4257, 0.7104], ["O", 0.7724, 0.6465, 0.6993], ["O", 0.8609, 0.5798, 0.5656], ["O", 0.2398, 0.7896, 0.6687], ["O", 0.5331, 0.7223, 0.3807], ["Si", 0.3686, 0.1259, 0.4329], ["Si", 0.1257, 0.3347, 0.5327], ["O", 0.1544, 0.4616, 0.8325], ["O", 0.0607, 0.019, 0.7668], ["Zr", 0.8982, 0.6648, 0.6378], ["O", 0.8573, 0.0329, 0.7565], ["O", 0.2581, 0.2577, 0.8309], ["O", 0.1211, 0.011, 0.6115], ["O", 0.2351, 0.8394, 0.7619], ["Zr", 0.1875, 0.9756, 0.744], ["O", 0.4311, 0.5441, 0.5415], ["O", 0.0064, 0.0693, 0.6797], ["Zr", 0.3774, 0.9617, 0.3508], ["O", 0.8997, 0.3998, 0.7398], ["Si", 0.7815, 0.036, 0.3203], ["O", 0.7615, 0.1564, 0.3377], ["O", 0.6693, 0.0587, 0.7356], ["O", 0.521, 0.1504, 0.3298], ["Si", 0.0111, 0.9541, 0.6507], ["Zr", 0.9054, 0.4897, 0.414], ["O", 0.369, 0.9501, 0.9], ["O", 0.0005, 0.6164, 0.2818], ["O", 0.7636, 0.5368, 0.2858], ["O", 0.3105, 0.0415, 0.4825], ["O", 0.5939, 0.5473, 0.3647], ["O", 0.5577, 0.19, 0.7236], ["O", 0.6125, 0.6076, 0.7707], ["O", 0.3724, 0.717, 0.5597], ["O", 0.5243, 0.1412, 0.5326], ["O", 0.4326, 0.2927, 0.5484], ["Si", 0.3278, 0.18, 0.8144], ["Zr", 0.4079, 0.3851, 0.4951], ["Si", 0.0098, 0.4905, 0.7022], ["Si", 0.6781, 0.5457, 0.7393], ["O", 0.7332, 0.7898, 0.4478], ["O", 0.2254, 0.3128, 0.5015], ["Zr", 0.4362, 0.217, 0.6886], ["O", 0.0077, 0.243, 0.3908], ["O", 0.091, 0.2454, 0.746], ["O", 0.9733, 0.881, 0.3431], ["O", 0.1896, 0.487, 0.5398], ["Zr", 0.0121, 0.2916, 0.322], ["O", 0.3824, 0.5783, 0.8164], ["Si", 0.3951, 0.012, 0.52], ["Si", 0.2483, 0.7402, 0.7223], ["O", 0.4816, 0.1922, 0.6235], ["O", 0.4035, 0.1189, 0.251], ["Zr", 0.1724, 0.349, 0.6511], ["Zr", 0.6722, 0.1964, 0.3907], ["O", 0.8744, 0.8391, 0.6332], ["Si", 0.4373, 0.4603, 0.6937], ["Si", 0.4988, 0.5779, 0.3948], ["O", 0.3998, 0.8764, 0.2929], ["Zr", 0.0876, 0.8728, 0.3861], ["O", 0.6801, 0.8605, 0.696], ["Si", 0.5235, 0.2444, 0.5692], ["O", 0.4469, 0.5939, 0.2904], ["H", 0.8973, 0.2844, 0.231], ["H", 0.0924, 0.8777, 0.2415], ["H", 0.6796, 0.2034, 0.2556], ["H", 0.3576, 0.1477, 0.2313], ["H", 0.9719, 0.4643, 0.8355], ["H", 0.3932, 0.0189, 0.9223], ["H", 0.3283, 0.6546, 0.9276], ["H", 0.5222, 0.2217, 0.8379]]}, "definitions": "The barrier for holes is the channel's valence edge less the insulator's, and that for electrons is the insulator's conduction edge less the channel's. By our own rule, the glass's valence edge passes over one filled level for every 20 anions, which in oxides usually puts it 0.2 to 0.7 eV under the highest, and with nitrogen can put it further. Its conduction edge passes over up to as many empty levels that are spread over fewer than ten atoms.", "run_times": ["r²SCAN and HSE06 on the channel in our DFT code, 2 runs (3 to 12 atoms): 17 to 235 s each on 16 vCPUs (AMD EPYC, Intel Xeon).", "melt, quench and vibrations of the glass with PET-MAD, 6 runs (108 atoms): 3,154 to 3,234 s each on 4 vCPUs (AMD EPYC).", "r²SCAN relaxation of the glass in our DFT code, 6 runs (108 atoms): 109 to 678 s each on 16 vCPUs (AMD EPYC, Intel Xeon).", "levels of the glass in our DFT code, once with HSE06 and twice with dielectric-dependent PBE0, 6 runs (108 atoms): 219 to 726 s each on 16 vCPUs (AMD EPYC, Intel Xeon).", "melt and quench of the film with PET-MAD, 16 runs (156 atoms): 1,976 to 2,989 s each on 4 vCPUs (AMD EPYC).", "relaxation of the sheet on the film with PET-MAD and D3, 16 runs (192 atoms): 530 to 849 s each on 4 vCPUs (AMD EPYC).", "r²SCAN+rVV10 relaxation of the stack in our DFT code, 16 runs (192 atoms): 101 to 195 s each on 16 vCPUs (AMD EPYC, Intel Xeon)."]}